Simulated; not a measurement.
{"formula": "Ho3ScO6", "space_group": "R-3", "property": "effective masses", "method": {"name": "r²SCAN without spin–orbit coupling or phonons, as the bare bands' conductivity masses, averaged over each edge's carriers at 300 K", "program": "Our DFT code and BoltzTraP2 26.3.1"}, "notes": ["A carrier's mass is the harmonic mean over directions.", "The distance to the next band is the least at one k-point, among the states within 0.1 eV of the edge.", "Real 4f levels, which are left out, can lie within the gap, and then take the place of a band edge.", "The remaining notes are on the crystal's structure and ground state.", "Ho is calculated as trivalent, with its 4f electrons held in the core, so their moment and levels are left out. Its PAW file is pslibrary's, regenerated with an added f projector that was set by agreement with VASP.", "The gap in r²SCAN is usually too narrow, but the 4f levels that are left out, above all Pr's and Tb's, can really lie inside a wide gap, and make the real one narrower still."], "caution": "Some of these results are doubtful; see the notes after them.", "structure": {"cell": {"a": 9.386, "c": 10.886}, "sites": [["Ho", "18f", 0.0412, 0.2669, 0.2057], ["Sc", "3a", 0, 0, 0], ["Sc", "3b", 0, 0, 0.5], ["O", "18f", 0.027, 0.2102, 0.4032], ["O", "18f", 0.0279, 0.1859, 0.8788]], "relaxed_in": "r²SCAN", "starting_structure": "a calculated one from the Materials Project"}, "values": {"electron_mass_mₑ": 0.56, "electron_masses_by_direction_mₑ": {"in the ab plane": 0.59, "along c": 0.5}, "electron_density_of_states_mass_mₑ": 0.54, "effective_density_of_conduction_states_at_300_K_per_cm3": 9.9e+18, "conduction_bottom_at": "Γ", "distance_to_the_next_conduction_band_eV": 0.3, "hole_mass_mₑ": 5.6, "hole_masses_by_direction_mₑ": {"in the ab plane": 4.5, "along c": 11}, "hole_density_of_states_mass_mₑ": 11, "effective_density_of_valence_states_at_300_K_per_cm3": 9.3e+20, "valence_top_at": "Γ", "distance_to_the_next_valence_band_eV": 0.0}, "ground_state": {"method": "r²SCAN", "program": "our DFT code", "energy_above_hull_meV_per_atom": 0, "magnetic_order_without_4f_moments": "none"}, "notes_on_the_results": {"notes": ["Two bands meet at the valence top."], "on_the_method": {"known_error": "We have no test on bands as narrow as its holes', whose masses depend strongly on the functional, and whose real carriers often hop as small polarons."}}, "run_times": {"this_property": ["Our DFT code, r²SCAN single point with band energies, 5 runs (20 atoms, 54 k-points): from 4 s (bands at 35 k-points) to 18 s (bands at 320 k-points) on 16 vCPUs (AMD EPYC), summing to 66 s.", "Our DFT code, r²SCAN single point with band energies (20 atoms, 54 k-points, bands at 1 k-point): 10 s on 4 vCPUs (AMD EPYC).", "BoltzTraP2, band interpolation and Boltzmann transport (20 atoms, 10 bands, 524 irreducible k-points): 6 s on 4 vCPUs (AMD EPYC).", "Together these used 19 vCPU-minutes."]}}